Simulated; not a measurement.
{"formula": "ThAl4C4", "space_group": "I4/m", "property": "elastic stiffness", "method": {"name": "r²SCAN, from the stresses under strains of about 1% with the atoms relaxed, at 0 K", "program": "dft", "known_error": "In our tests of r²SCAN on semiconductors and insulators without moments, the bulk modulus was typically 6% from the measured one (167 crystals), and the shear modulus 4%, mostly too high (57)."}, "notes": ["The constants are the independent ones, in Voigt's notation, with x along a and y in the plane of a and b.", "The first three moduli are a polycrystal's, as Hill's means of Reuss's and Voigt's bounds, and they give the sound speeds and the Debye temperature. The hydrostatic bulk modulus is a single crystal's, in the limit of zero pressure. The minimum conductivity is Cahill's estimate of what vibrations alone would carry in the same solid fully disordered, at high temperature, and isn't the crystal's.", "An elastically stable crystal can still have unstable vibrations.", "The values leave out spin–orbit coupling."], "caution": "The crystal's structure or ground state is in some doubt; see the notes after the results.", "structure": {"cell": {"a": 8.223, "c": 3.333}, "sites": [["Th", "2a", 0, 0, 0], ["Al", "8h", 0.1798, 0.3584, 0], ["C", "8h", 0.2475, 0.5892, 0]], "relaxed_in": "r²SCAN", "starting_structure": "a calculated one from the Materials Project"}, "values": {"bulk_modulus_GPa": 172, "shear_modulus_GPa": 113, "young_modulus_GPa": 279, "poisson_ratio": 0.23, "elastically_stable": true, "elastic_constants_GPa": {"C11": 330, "C12": 91.9, "C13": 76.9, "C33": 399, "C44": 102, "C66": 99.9, "C16": -15.3}, "density_g_per_cm3": 5.72, "hydrostatic_bulk_modulus_GPa": 172, "bulk_modulus_bounds_GPa": [172, 172], "shear_modulus_bounds_GPa": [111, 115], "universal_anisotropy_index": 0.18, "bulk_over_shear_modulus": 1.52, "young_moduli_along_x_y_z_GPa": [293, 293, 371], "linear_compressibilities_along_x_y_z_per_TPa": [2.06, 2.06, 1.71], "longitudinal_sound_speed_km_per_s": 7.52, "transverse_sound_speed_km_per_s": 4.45, "mean_sound_speed_km_per_s": 4.93, "debye_temperature_K": 632, "minimum_lattice_thermal_conductivity_W_per_m_K": 1.7}, "ground_state": {"method": "r²SCAN", "program": "dft", "energy_above_hull_meV_per_atom": 0, "magnetic_order": "none"}, "notes_on_the_results": {"notes": ["The remaining notes are on the crystal's structure and ground state.", "In r²SCAN, a gap as narrow as this crystal's is often half the real one, or less."]}, "run_times": {"this_property": ["r²SCAN relaxation in a fixed cell for the elastic constants, 4 runs (9 atoms, 20×20×20 k-mesh): from 2.5 min (4 steps) to 8.0 min (5 steps) on 16 vCPUs (AMD EPYC), summing to 20 min."]}}